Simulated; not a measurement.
{"formula": "YSc2Ni4Si4", "space_group": "Immm", "property": "electric field gradients and quadrupole couplings", "method": {"name": "r²SCAN", "program": "our DFT code", "known_error": "In our tests on 74 crystals, 83 quadrupole couplings of various elements lay typically 10% from the measured ones, and within 25% four times in five, though small ones can be far off."}, "notes": ["The gradients are for atoms at rest. Vzz is the tensor's principal value of largest size. A coupling is the size of eQVzz/h, for the isotope's tabulated quadrupole moment Q (Stone, IAEA, INDC(NDS)-0833, 2021). A site's number counts its element's sites in the structure's order.", "The gradient at Ni is less sure than the known error says. In our repeats of gradients over 0.3 × 10²¹ V/m² that passed our other checks, our DFT code's and VASP's sizes differed by over a quarter at 17 of 48 sites of Ni and 12 of 44 of Ir, against 4% of all others."], "caution": "Some of these results are doubtful; see the notes after them.", "structure": {"cell": {"a": 3.864, "b": 6.546, "c": 12.711}, "sites": [["Y", "2a", 0, 0, 0], ["Sc", "4j", 0.5, 0, 0.3736], ["Ni", "8l", 0, 0.3031, 0.3219], ["Si", "4h", 0, 0.1821, 0.5], ["Si", "4i", 0, 0, 0.2236]], "relaxed_in": "r²SCAN", "starting_structure": "a calculated one from the Open Quantum Materials Database"}, "values": {"sites": {"Y": {"Vzz_1e21_V_per_m2": 2.0, "asymmetry": 0.2}, "Sc": {"Vzz_1e21_V_per_m2": -1.34, "asymmetry": 0.87, "Vzz_axis": "along c", "isotope": "45Sc", "quadrupole_coupling_size_MHz": 7.13, "highest_NQR_line_MHz": 1.4}, "Ni": {"Vzz_1e21_V_per_m2": -2.64, "asymmetry": 0.67, "isotope": "61Ni", "quadrupole_coupling_size_MHz": 10.3, "highest_NQR_line_MHz": 5.54}, "Si1": {"Vzz_1e21_V_per_m2": 2.26, "asymmetry": 0.29}, "Si2": {"Vzz_1e21_V_per_m2": 2.1, "asymmetry": 0.84}}}, "ground_state": {"method": "r²SCAN", "program": "our DFT code", "energy_above_hull_meV_per_atom": 23, "magnetic_order": "none"}, "notes_on_the_results": {"notes": ["At Y, Ni, Si1 and Si2, a coarser mesh of k-points may change the gradient by up to a quarter, or by 0.04 × 10²¹ V/m² where it is small.", "Where the asymmetry is near 1, Vzz's sign and axis say little."]}, "run_times": {"this_property": ["Our DFT code, r²SCAN single point with electric field gradients, 2 runs (11 atoms): 9 s (648 k-points) and 14 s (1,280 k-points) on 16 vCPUs (AMD EPYC)."]}}